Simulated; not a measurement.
{"formula": "CaPaCl6", "space_group": "C2/m", "property": "Bader charges", "method": {"name": "r²SCAN+rVV10, with Bader's analysis of the density", "program": "our DFT code", "known_error": "In our tests on over 100 crystals, our DFT code's and VASP's mean charges of an element differed by 0.01 e in the median, and by about 0.3 e at most, in perchlorates, where our DFT code's match a calculation with all the electrons."}, "notes": ["A Bader charge is not an oxidation state: in a salt it's usually smaller, and in an alloy it also counts how the atoms share the space.", "Our own script averages the atoms' charges, and gives any maximum of the density on a bond between two like atoms of a non-metal or metalloid to those atoms.", "The values leave out spin–orbit coupling.", "The remaining notes are on the crystal's structure and ground state.", "Few compounds of Pa have been made, so a missing competing phase is likelier than usual.", "A partly filled 5f shell has several states in r²SCAN, and a calculation can end in one that is up to 0.1 eV per atom above the lowest, with another gap and another ranking of the magnetic orders.", "r²SCAN puts the filled 5f levels of protactinium too high and the empty ones too low, so the real gap may be much wider than r²SCAN's, as it was by 1.5 to 2 eV in our tests of three dioxides.", "With spin–orbit coupling a gap in r²SCAN+rVV10 is usually too narrow, so it needn't be nearer the real one than the gap without.", "r²SCAN+rVV10 can choose the wrong magnetic order, or give one to a crystal that really has none."], "caution": "The crystal's structure or ground state is in some doubt; see the notes after the results.", "values": {"mean_charges_e": {"Ca": 1.61, "Pa": 2.51, "Cl": -0.69}, "mean_basin_volumes_Å3": {"Ca": 13.3, "Pa": 19.6, "Cl": 33.6}}, "structure": {"cell": {"a": 6.723, "b": 10.93, "c": 6.712, "beta": 105.83}, "sites": [["Ca", "2a", 0, 0, 0], ["Pa", "2d", 0, 0.5, 0.5], ["Cl", "4i", 0.2475, 0, 0.7399], ["Cl", "8j", 0.2395, 0.3368, 0.7474]], "relaxed_in": "r²SCAN+rVV10", "starting_structure": "a calculated one from the Open Quantum Materials Database"}, "ground_state": {"method": "r²SCAN+rVV10", "program": "our DFT code", "energy_above_hull_meV_per_atom": 39, "magnetic_order": "ferromagnetic", "kind_of_order_is_decided_in_this_method": false}, "notes_on_the_results": {"notes": ["The remaining notes are on the crystal's structure and ground state.", "Another structure of this formula, one from Alexandria in space group R-3, lies 16 meV per atom below the crystal.", "The ground state's moments on protactinium are the spins alone, without the orbital moments that spin–orbit coupling brings. The real moments on protactinium, and their order, may be quite different, or they may vanish.", "The magnetic order is undecided, since the lowest states are too close to rank with confidence.", "The gap depends on the order: in r²SCAN+rVV10 and on the same k-points, another state, with opposed spins and no net moment, has a gap that is 0.07 eV wider."]}, "run_times": {"this_property": ["Our DFT code, r²SCAN+rVV10 single point with Bader charges (8 atoms, 192 k-points, spin-polarised): 24 s on 16 vCPUs (AMD EPYC)."]}}